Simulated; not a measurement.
{"formula": "PtO2", "space_group": "R-3m", "property": "orbital make-up of the electronic states", "method": {"name": "r²SCAN+rVV10, with Löwdin's projections of the states", "program": "our DFT code", "known_error": "In our tests on 61 crystals, our DFT code and VASP agreed within 0.05 eV on a centre and 1 point on a share nine times in ten, but another choice of orbitals often changes a share by 10 to 60% of itself, and typically moves a centre by 0.1 eV, or by 0.3 for an early metal's d and 0.7 for a metal's p."}, "notes": ["Our DFT code projects the states on free atoms' orbitals, made orthogonal by Löwdin's method, and our own script averages over energy, so counts and shares are approximate.", "A shell's centre is the mean energy of the middle 80% of its filled states, over all its element's atoms, and its marks are the means around their 10% and 90% points. Its count includes its share of the bonds, so a formally empty shell has one too.", "What a shell has below the lowest energy that is counted, as in the 2s bands of N, O and F, is left out, so its count can be short.", "Energies are from the valence-band top, and states are counted down to −12 eV. A shell may have gaps between its marks, so its centre is a mean and needn't be a level. Weight in a distant band can pull a mark far out, and the centre too.", "The shares of the highest filled and the lowest empty state are means over any states that are degenerate with them. Those within 0.3 eV can differ, since a flatter band nearby can outweigh that state.", "The rest of the states lies in shells that aren't named, such as most elements' outer s, or in no orbital, as between the atoms. Most metals' empty p shells aren't projected on, so their neighbours' counts and shares take in part of that weight.", "These states are calculated without spin–orbit coupling, which would split Pt 5d.", "The remaining notes are on the crystal's structure and ground state.", "In our tests on compounds of Rh, Ir, Pd, Pt or Au with oxygen or a halogen, the gap in r²SCAN+rVV10 was typically 30 to 50% narrower than HSE06's, which may itself be too wide."], "structure": {"cell": {"a": 3.116, "c": 12.64}, "sites": [["Pt", "3a", 0, 0, 0], ["O", "6c", 0, 0, 0.2592]], "relaxed_in": "r²SCAN+rVV10", "starting_structure": "a calculated one from the Alexandria database"}, "values": {"filled_shells": {"Pt 5d": {"electrons_per_atom": 7.6, "centre_eV": -3.85, "lower_mark_eV": -7.5, "upper_mark_eV": -1.0}, "O 2p": {"electrons_per_atom": 4.8, "centre_eV": -4.41, "lower_mark_eV": -7.4, "upper_mark_eV": -1.2}}, "shares_within_0.3_eV_of_the_valence_band_top_percent": {"Pt 5d": 49, "O 2p": 44, "the rest": 7}, "shares_within_0.3_eV_of_the_conduction_band_bottom_percent": {"Pt 5d": 54, "O 2p": 35, "the rest": 11}, "shares_of_the_highest_filled_state_percent": {"Pt 5d": 50, "O 2p": 41, "the rest": 9}, "shares_of_the_lowest_empty_state_percent": {"Pt 5d": 56, "O 2p": 32, "the rest": 12}}, "ground_state": {"method": "r²SCAN+rVV10", "program": "our DFT code", "energy_above_hull_meV_per_atom": 78, "magnetic_order": "none"}, "notes_on_the_results": {"notes": ["The remaining notes are on the crystal's structure and ground state.", "The crystal's relaxation began in space group P-1 with 3 atoms in the primitive cell, and ended within 0.03 Å of the higher symmetry of space group R-3m.", "The crystal lies 78 meV per atom above another structure of this formula, a measured one (COD 1530633) in space group Pnnm."]}, "run_times": {"this_property": ["Our DFT code, r²SCAN+rVV10 single point with density of states (3 atoms, 10×10×10 k-mesh, 21×21×21 k-mesh for the density of states): 12 s on 16 vCPUs (Intel Xeon)."]}}